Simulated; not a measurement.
{"formula": "Mg2AlB6", "space_group": "Pbam", "property": "band gap", "method": {"name": "HSE06, without phonons or spin–orbit coupling", "program": "dft", "known_error": "In our tests HSE06 closed several narrow gaps, of up to 0.3 eV, and an optical one of 0.75 eV. A zero can also be false where the real crystal has a lower symmetry."}, "structure": {"cell": {"a": 8.918, "b": 11.181, "c": 3.368}, "sites": [["Mg", "4g", 0.0546, 0.1241, 0], ["Mg", "4g", 0.183, 0.4143, 0], ["Al", "4g", 0.1399, 0.6792, 0], ["B", "4h", 0.0218, 0.2874, 0.5], ["B", "4h", 0.0525, 0.5639, 0.5], ["B", "4h", 0.1005, 0.9723, 0.5], ["B", "4h", 0.13, 0.8192, 0.5], ["B", "4h", 0.2035, 0.2383, 0.5], ["B", "4h", 0.2454, 0.0779, 0.5]], "relaxed_in": "r²SCAN", "starting_structure": "a calculated one from the Open Quantum Materials Database"}, "values": {"band_gap_eV": 0.0}, "ground_state": {"method": "r²SCAN", "program": "dft", "energy_above_hull_meV_per_atom": 14, "band_gap_eV": 0.0, "magnetic_order": "none"}, "run_times": {"this_property": ["HSE06 single point with band energies (36 atoms, 48 k-points, bands at 9 k-points): 44 s on 16 vCPUs (AMD EPYC)."]}}